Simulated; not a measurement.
{"formula": "La3Y2Mg3", "space_group": "Immm", "property": "surface energy and work function", "of": {"face": "(0 1 3)", "termination": "half a plane of Mg, with Mg at 0.62 Å and Y at 0.95 Å beneath it as cut"}, "method": {"name": "r²SCAN on a slab", "program": "dft", "known_error": "In our r²SCAN tests on four faces of Fe and Ni, work functions were 0.25 to 1.0 eV too low, and Fe's mean surface energy matched measurement; other magnets' are untested."}, "notes": ["The slab was started in the crystal's magnetic order, and no other was tried at the face.", "The surface stress is rough: in our test on one face of a metal, it went from 0.8 to 1.9 N/m with the mesh and the thickness.", "The cut leaves half of one plane on each side, and a face that ends in a whole plane can have very different values.", "The slab is bare and stoichiometric. A learned potential (PET-OMat) chose its cut and starting positions, from which r²SCAN relaxed it, with its middle held. A reconstruction may have been missed, and no other thickness was tried."], "caution": "The crystal's structure or ground state is in some doubt; see the notes after the results.", "values": {"surface_energy_J_per_m2": 0.9, "work_function_eV": 3.05, "tensile_surface_stress_averaged_over_directions_N_per_m": 1.1, "outer_atoms_move_out_from_slab_middle_A": {"Mg": -0.01}}, "structure": {"cell": {"a": 3.858, "b": 5.723, "c": 23.122}, "sites": [["La", "2a", 0, 0, 0], ["La", "4j", 0.5, 0, 0.3744], ["Y", "4i", 0, 0, 0.2352], ["Mg", "2c", 0.5, 0.5, 0], ["Mg", "4j", 0.5, 0, 0.1217]], "relaxed_in": "r²SCAN", "starting_structure": "a calculated one from the Alexandria database", "slab": {"atoms": 48, "thickness_A": 13.8, "surface_cell": {"a": 3.86, "b": 28.8, "gamma": 90.0}}}, "ground_state": {"method": "r²SCAN", "program": "dft", "energy_above_hull_meV_per_atom": 24, "magnetic_order": "ferromagnetic", "kind_of_order_is_decided_in_this_method": false}, "notes_on_the_results": {"notes": ["The cut breaks 14.4 La–Mg (3.45 to 3.49 Å), 7.2 Y–Mg (3.26 Å), 3.6 La–La (4.08 Å), 3.6 La–Y (3.82 Å) and 3.6 Y–Y (3.52 Å) bonds per nm², for the two new faces together.", "Another cut of this face gives 0.92 J/m², as the mean of its two sides.", "The remaining notes are on the crystal's structure and ground state.", "The magnetic order is undecided, since the lowest states are too close to rank with confidence. DFT often gives a metal weak moments that the real one lacks, so this one's may not be real."]}, "run_times": {"this_property": ["The learned potential PET-OMat, first guess at the structure, which DFT may not use (8 atoms): 10 s on 4 vCPUs (AMD EPYC).", "The learned potential PET-OMat, screening and relaxations of candidate slabs, 3 runs (at most 96 atoms): from 31 s (1 face) to 2.1 min (14 faces) on 16 vCPUs (Intel Xeon), summing to 3.2 min.", "r²SCAN relaxation in a fixed cell, 6 runs (spin-polarised, cell with vacuum): from 48 s (8 atoms, 70 k-points, 4 steps) to 56 min (48 atoms, 20 k-points, 7 steps) on 16 vCPUs (Intel Xeon), summing to 1.9 h.", "r²SCAN single point, 11 runs (spin-polarised): from 1.8 min (8 atoms, 140 k-points, cell with vacuum) to 37 min (48 atoms, 28 k-points, cell with vacuum) on 16 vCPUs (Intel Xeon), summing to 2.1 h.", "Together these used 65 vCPU-hours.", "These runs were for 6 cuts of its faces together."]}}